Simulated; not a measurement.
{"formula": "Sr2Pd4Ga3Al", "space_group": "P-4m2", "property": "plasma frequency and Fermi velocity", "method": {"name": "r²SCAN", "program": "The DFT code and BoltzTraP2 26.3.1", "known_error": "In our tests on 28 metals, its plasma frequencies missed the measured ones by 13% in the median and were mostly too high, most of all in the magnets Fe and FeSn, at 1.7 and 2.6 times the measured."}, "notes": ["BoltzTraP2 interpolated the bands from 252 irreducible k-points. The sums over the Fermi surface are at 300 K, without spin–orbit coupling. The plasma frequency is Drude's, unscreened. All electrons are taken to have one mean free path λ, which isn't calculated. Correlations that make electrons heavier are left out."], "structure": {"cell": {"a": 4.435, "c": 10.139}, "sites": [["Sr", "2g", 0, 0.5, 0.2435], ["Pd", "1a", 0, 0, 0], ["Pd", "1b", 0.5, 0.5, 0], ["Pd", "2g", 0, 0.5, 0.6276], ["Ga", "1c", 0.5, 0.5, 0.5], ["Ga", "2g", 0, 0.5, 0.8796], ["Al", "1d", 0, 0, 0.5]], "relaxed_in": "r²SCAN", "starting_structure": "a calculated one from the Alexandria database"}, "values": {"plasma_frequency_eV": 4.98, "rms_fermi_velocity_1e5_m_per_s": 6.18, "resistivity_times_mean_free_path_1e-16_ohm_m2": 13.0, "lowest_plasma_frequency_eV": 3.81, "highest_plasma_frequency_eV": 5.47, "resistivity_times_mean_free_path_along_best_axis_1e-16_ohm_m2": 10.5, "resistivity_times_mean_free_path_along_worst_axis_1e-16_ohm_m2": 25.1}, "ground_state": {"method": "r²SCAN", "program": "dft", "energy_above_hull_meV_per_atom": 30, "magnetic_order": "none"}, "notes_on_the_results": {"notes": ["The plasma frequency is 5.47 eV in the ab plane and 3.81 along c, with a root mean square of 4.98. On their own k-mesh, these sums have 0.50 states per eV and atom at the Fermi level.", "The resistivity times λ is 10.5 × 10⁻¹⁶ Ω m² in the ab plane and 25.1 along c, with a harmonic mean of 13.0."]}, "run_times": {"this_property": ["r²SCAN single point with band energies (10 atoms, 256 k-points, bands at 50 k-points): 18 s on 4 vCPUs (AMD EPYC).", "r²SCAN single point with band energies, 4 runs (10 atoms, 256 k-points): from 16 s (bands at 115 k-points) to 36 s (bands at 320 k-points) on 16 vCPUs (AMD EPYC), summing to 1.7 min.", "BoltzTraP2, band interpolation and Boltzmann transport, 3 runs (10 atoms, 10 bands): from 6 s (50 irreducible k-points) to 8 s (252 irreducible k-points) on 4 vCPUs (Intel Xeon), summing to 20 s.", "Together these used 29 vCPU-minutes."]}}